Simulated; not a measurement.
{"formula": "La3GaI3", "space_group": "I4_132", "property": "Bader charges", "method": {"name": "r²SCAN+rVV10, with Bader's analysis of the density", "program": "our DFT code", "known_error": "In our tests on over 100 crystals, our DFT code's and VASP's mean charges of an element differed by 0.01 e in the median, and by about 0.3 e at most, in perchlorates, where our DFT code's match a calculation with all the electrons."}, "notes": ["A Bader charge is not an oxidation state: in a salt it's usually smaller, and in an alloy it also counts how the atoms share the space.", "Our own script averages the atoms' charges, and gives any maximum of the density on a bond between two like atoms of a non-metal or metalloid to those atoms.", "Electrons between the atoms, as in an electride, count as an atom's unless the density has a maximum there.", "The values leave out spin–orbit coupling."], "structure": {"cell": {"a": 12.711}, "sites": [["La", "24h", 0.125, 0.3875, 0.8625], ["Ga", "8b", 0.875, 0.875, 0.875], ["I", "24g", 0.125, 0.1152, 0.3652]], "relaxed_in": "r²SCAN+rVV10", "starting_structure": "a measured one from the Crystallography Open Database"}, "values": {"mean_charges_e": {"La": 1.45, "Ga": -2.02, "I": -0.77}, "mean_basin_volumes_Å3": {"La": 25.9, "Ga": 37.7, "I": 46.9}}, "ground_state": {"method": "r²SCAN+rVV10", "program": "our DFT code", "energy_above_hull_meV_per_atom": 0, "magnetic_order": "none"}, "run_times": {"this_property": ["Our DFT code, r²SCAN+rVV10 single point with Bader charges (28 atoms, 5×5×5 k-mesh): 67 s on 16 vCPUs (Intel Xeon)."]}}